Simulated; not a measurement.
{"formula": "Pt2ZnAl", "space_group": "I4/mmm", "property": "optical response and colour of a metal", "method": {"name": "r²SCAN", "program": "dft", "known_error": "In our tests on 21 metals, its reflectance near 633 nm missed the measured one by 4 percentage points in the median, but by 19 to 28 in copper, TiN and AuAl₂, and in an earlier test by 38 in VN."}, "notes": ["The spectrum is that of independent particles, without local fields or spin–orbit coupling. The free electrons' damping isn't calculated, but taken as 0.1 eV. The transitions between bands are smeared by 0.1 eV, and their lifetimes, which would smooth peaks and dips, are left out.", "A reflectance is a flat surface's at normal incidence, and the colour is that of its mirror reflection in daylight. They and ε are means over polarisations. The film is free-standing and has that mean ε, and the sunlight is AM1.5G. The sphere is far smaller than the wavelength, and a value for a range is a mean over photon energy. The dip is the lowest clear local minimum from 390 to 750 nm, and its place is only rough.", "The lowest plasmon is taken as the first energy at which ε₁ rises through zero with an ε₂ under 2, or under 5 if that zero is sharp. The strongest peak of energy loss can lie far higher. Over 8 eV ε₁ often grazes zero, so the plasmon can be many eV wide, and another zero could have counted. Its energy hasn't been tested against measurement."], "caution": "The crystal's structure or ground state is in some doubt; see the notes after the results.", "values": {"unscreened_plasma_energy_of_free_electrons_eV": 7.48, "least_unscreened_plasma_energy_over_polarisations_eV": 6.1, "polarisation_of_plasmon_and_onset": "along c", "lowest_plasmon_eV": 18.54, "interband_onset_eV": null, "reflectance_percent": {"450 nm": 43, "550 nm": 49, "633 nm": 58, "650 nm": 59}, "permittivity_at_633_nm": {"ε1": -5.0, "ε2": 9.1}, "dip_in_reflectance": {"wavelength_nm": 490, "reflectance_percent": 40}, "interband_ε2": {"0.5 eV": 22, "0.75 eV": 13, "1 eV": 13, "1.25 eV": 12, "1.5 eV": 10, "2 eV": 8.3, "3 eV": 13, "5 eV": 6.1}, "plasmonic_quality_−ε1/ε2_at_633_nm": 0.55, "colour_CIELAB": {"L*": 76, "a*": 7, "b*": 8, "C*": 11}, "sunlight_absorbed_by_an_opaque_piece_percent": 36, "daylight_through_a_10_nm_film_percent": 43, "width_of_hyperbolic_range_eV": 0.0, "absorption_of_a_small_sphere_in_water_um2_per_um3": {"400 to 700 nm": 19, "700 to 1350 nm": 6.2}, "mean_interband_ε2_from_800_to_2500_nm": 13}, "structure": {"cell": {"a": 4.006, "c": 7.079}, "sites": [["Pt", "4d", 0, 0.5, 0.25], ["Zn", "2a", 0, 0, 0], ["Al", "2b", 0, 0, 0.5]], "relaxed_in": "r²SCAN", "starting_structure": "a calculated one from the Alexandria database"}, "ground_state": {"method": "r²SCAN", "program": "dft", "energy_above_hull_meV_per_atom": 27, "magnetic_order": "none"}, "notes_on_the_results": {"notes": ["The free electrons' plasma energy is 7.48 eV (6.1 across c and 9.7 along c). The plasmon is given for light polarised along c, where the crystal conducts best. That polarisation's ε₁ first rises through zero at 5.06 eV, but with an ε₂ of 4.7 that is too damped to count as a plasmon. With such a loss a zero counts only if its width is under a fifth of its energy, and this one's width is 3.04 eV. The lowest zero that is sharp, or has little loss, is the plasmon at 18.54 eV.", "Up to 8 eV, the mean ε₂ of the transitions between bands has local peaks of 13 at 3.1 eV and 7.5 at 6.5 eV. For light polarised along c, the ε₂ of the transitions between bands is already over 1 at 0.3 eV, the lowest energy that is looked at, so no onset is given. A clear window, in which it stays under 1 just above the plasmon, is looked for only where the plasmon lies under 5 eV.", "At 633 nm, by axis, ε is 0.22 + 11i across c and −15 + 4.9i along c. Depending on the polarisation, it reflects 44% across c and 87% along c, a contrast of 43 points.", "Between 0.5 and 5 eV, a small sphere of it in water absorbs with its most prominent peak at 4.72 eV, where its cross-section for each volume is 65 μm² per μm³ and ε is −1.3 + 4.8i for the polarisation that absorbs most. The sphere's plasmon needs ε₁ near −3.5 and a small ε₂.", "From 1.94 eV to 3.95 eV, ε₁ is negative for one polarisation and positive for another, and that is the widest of several such stretches. But to count as hyperbolic it has to be larger in size than ε₂ in both, and no such range is 0.05 eV wide. Within that stretch it comes nearest at 2.45 eV, where ε is 3.8 + 11i across c and −2.5 + 7.0i along c.", "The remaining notes are on the crystal's structure and ground state.", "Another structure of this formula, one from Alexandria in space group P4/mmm, lies 11 meV per atom below the crystal."]}, "run_times": {"this_property": ["r²SCAN single point with independent-particle optics (4 atoms, 1,024 k-points, 56 bands, k·p interpolation between the k-points): 33 s on 4 vCPUs (AMD EPYC)."]}}